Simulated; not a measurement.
{"formula": "Rh2VSn", "space_group": "I4/mmm", "property": "the formation energy and the cohesive energy", "method": {"name": "the RPA on formation and cohesion, starting from the crystal as relaxed in r²SCAN", "program": "VASP 6.6.1", "as_run": ["VASP calculated the energy by the RPA, with exact exchange, on r²SCAN's orbitals, for the structure that r²SCAN relaxed, and moved no atom."], "by_quantity": ["formation energy: RPA; from white Sn"], "in_general": "Exact exchange plus correlation in the random-phase approximation (RPA), on r²SCAN's orbitals, for the relaxed crystal, its elements and most free atoms, without vibrations. It takes metals and magnets. In our tests it missed 41 measured formation enthalpies by 0.05 eV per atom on average, and r²SCAN by 0.07. Twelve light insulators' cohesive energies were 0.1 to 0.4 eV per atom below the measurements in Goldzak et al. (2022). VASP gives the exchange and correlation energies. In a second check, our DFT code repeats them for the crystal and most elements, but no free atom. Our own scripts combine and extrapolate runs with several cutoffs, k-meshes, boxes and frozen cores.", "caveats": ["In our two tests on magnetic alloys the RPA was no surer than r²SCAN: both came within 0.02 eV per atom of CoPt's measured formation enthalpy, and bound FePt about 0.1 too strongly.", "The error is judged from the changes with the k-mesh and from tests against a second program. It leaves out the RPA's own error.", "The RPA's orbitals, r²SCAN's and not PBEsol's, were chosen here partly because they matched measured energies and volumes slightly better, in tests that may have included this crystal."]}, "notes": ["VASP calculated the energy by the RPA, with exact exchange, on r²SCAN's orbitals, for the structure that r²SCAN relaxed, and moved no atom.", "In our two tests on magnetic alloys the RPA was no surer than r²SCAN: both came within 0.02 eV per atom of CoPt's measured formation enthalpy, and bound FePt about 0.1 too strongly.", "The exact exchange has a correction for the frozen outer core of Sn, from separate runs with and without those shells in the valence.", "The error is judged from the changes with the k-mesh and from tests against a second program. It leaves out the RPA's own error. The calculations went as far as 27 k-points for Rh₂VSn, with reduced cutoffs on the finest mesh."], "values": {"formation_energy_by_the_RPA_in_eV_per_atom": "-0.49 (from white Sn)", "cohesive_energy_by_the_RPA_in_eV_per_atom": null}, "structure": {"cell": {"a": 4.121, "c": 7.176}, "sites": [["Rh", "4d", 0, 0.5, 0.25], ["V", "2a", 0, 0, 0], ["Sn", "2b", 0, 0, 0.5]], "relaxed_in": "r²SCAN", "starting_structure": "a measured one from the Crystallography Open Database"}, "notes_on_the_results": {"notes": ["Formation energy by the RPA: −0.49 ± 0.04 eV per atom, from fcc Rh (space group Fm-3m), bcc V (space group Im-3m) and white Sn (space group I4_1/amd), whose energies were found beforehand. Solid Rh, V and Sn are as r²SCAN+rVV10 relaxed them.", "r²SCAN itself gives a formation energy of −0.489 eV per atom, from grey Sn (space group Fd-3m). From the RPA's forms of the elements it would give about −0.52.", "There is no cohesive energy by the RPA, since this set-up has no energy for a free atom of V. r²SCAN itself gives a cohesive energy of 5.19 eV per atom.", "Rh₂VSn was run with spin, in the magnetic order that it was relaxed in, and r²SCAN's orbitals give it up to 1.6 μB on an atom."], "on_the_method": {"uncertainty_of_the_calculation": {"formation energy": "0.04 eV per atom"}}}, "run_times": {"this_calculation": ["Choice of k-meshes: 2 s on 4 vCPUs (AMD EPYC).", "VASP, r²SCAN ground state, 2 runs (16 atoms, spin-polarised): 2.0 min (4 k-points) and 2.4 h (12×12×12 k-mesh) on 16 vCPUs (Intel Xeon).", "VASP, RPA@r²SCAN total energy with its ground state (16 atoms, 4 k-points, 460 eV cutoff, all bands, 307 eV response cutoff, spin-polarised): 4.6 h on 32 vCPUs (Intel Xeon).", "VASP, EXX@r²SCAN energy with its ground state, 2 runs (16 atoms, 2×2×2 k-mesh, spin-polarised): 7.7 to 7.8 min each on 16 vCPUs.", "VASP, RPA@r²SCAN total energy at reduced cutoffs with its ground state, 3 runs (16 atoms, 380 eV cutoff, bands to 220 eV, 150 eV response cutoff, spin-polarised): from 28 min (4 k-points) to 4.0 h (3×3×3 k-mesh) on 32 vCPUs, summing to 6.0 h.", "Together these used 382 vCPU-hours."]}}